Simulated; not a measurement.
{"formula": "Ba2YCu3O7", "space_group": "Pmmm", "property": "magnetic moments under pressure", "method": {"name": "r²SCAN, from cells of slightly less and more volume with the shape and atoms relaxed, at 0 K", "program": "dft", "known_error": "In our tests of r²SCAN on three strongly magnetic metals, the net moment's fall with pressure was within 12% of the measured one in two of them, but three times too small in YFe₂, and in 29 crystals whose d ln m/d ln V was 1 or more, another meta-GGA found no magnetic order in half, and typically differed by a factor of two in the rest."}, "notes": ["The remaining notes are on the crystal's structure and ground state.", "Without a U, r²SCAN can turn an insulating oxide or halide with moments into a metal.", "r²SCAN can give a metal moments that are too large, or that the real one lacks, and can choose the wrong order."], "structure": {"cell": {"a": 3.82, "b": 3.868, "c": 11.638}, "sites": [["Ba", "2q", 0, 0, 0.318], ["Y", "1a", 0, 0, 0], ["Cu", "1h", 0.5, 0.5, 0.5], ["Cu", "2t", 0.5, 0.5, 0.1455], ["O", "1d", 0.5, 0, 0.5], ["O", "2r", 0, 0.5, 0.1222], ["O", "2s", 0.5, 0, 0.1223], ["O", "2t", 0.5, 0.5, 0.3411]], "relaxed_in": "r²SCAN", "starting_structure": "a measured one from the Crystallography Open Database"}, "values": {"log_moment_slope_with_log_volume": 0.66, "hydrostatic_bulk_modulus_GPa": 121}, "measured": ["Measured: bulk modulus 103 GPa (oxygen-deficient O7-δ, high-pressure X-ray diffraction).", "Measured: bulk modulus 72.5 GPa (200 K, bulk YBCO with microcracks)."], "ground_state": {"method": "r²SCAN", "program": "dft", "energy_above_hull_meV_per_atom": 9, "magnetic_order": "antiferromagnetic"}, "notes_on_the_results": {"notes": ["With 2% less and more volume (steps of 0.02 in ln V), and the shape and atoms relaxed, in the same magnetic order, the pressure changes by +2.58 and −2.27 GPa, which is a bulk modulus of 121 GPa. Each 1% of volume changes a by 0.23%, b by 0.20% and c by 0.56%.", "The integral of the spin density's size, which is 0.09 μB per atom, changes by −1.38% when squeezed and by +1.26% when stretched, so d ln m/d ln V is 0.66."]}, "run_times": {"this_property": ["r²SCAN relaxation in a fixed cell, 6 runs (26 atoms, 243 k-points, spin-polarised): from 71 s to 2.1 min (both of those: 4 steps) on 16 vCPUs (AMD EPYC), summing to 9.2 min."]}}